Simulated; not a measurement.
{"formula": "Ir3Zn", "space_group": "Imm2", "property": "plasma frequency and Fermi velocity", "method": {"name": "r²SCAN", "program": "The DFT code and BoltzTraP2 26.3.1", "known_error": "In our tests on 28 metals, its plasma frequencies missed the measured ones by 13% in the median and were mostly too high, most of all in the magnets Fe and FeSn, at 1.7 and 2.6 times the measured."}, "notes": ["BoltzTraP2 interpolated the bands from 560 irreducible k-points. The sums over the Fermi surface are at 300 K, without spin–orbit coupling. The plasma frequency is Drude's, unscreened. All electrons are taken to have one mean free path λ, which isn't calculated. Correlations that make electrons heavier are left out."], "caution": "The crystal's structure or ground state is in some doubt; see the notes after the results.", "structure": {"cell": {"a": 2.731, "b": 8.726, "c": 4.711}, "sites": [["Ir", "2a", 0, 0, 0], ["Ir", "4d", 0, 0.255, 0.3112], ["Zn", "2b", 0, 0.5, 0.9861]], "relaxed_in": "r²SCAN", "starting_structure": "a calculated one, made by putting other elements into a structure from the Materials Project or the Crystallography Open Database and relaxing it with the learned potential PET-OMat"}, "values": {"plasma_frequency_eV": 5.62, "rms_fermi_velocity_1e5_m_per_s": 6.23, "resistivity_times_mean_free_path_1e-16_ohm_m2": 10.2, "lowest_plasma_frequency_eV": 3.67, "highest_plasma_frequency_eV": 7.29, "resistivity_times_mean_free_path_along_best_axis_1e-16_ohm_m2": 6.37, "resistivity_times_mean_free_path_along_worst_axis_1e-16_ohm_m2": 20.7}, "ground_state": {"method": "r²SCAN", "program": "dft", "energy_above_hull_meV_per_atom": 0, "magnetic_order": "none"}, "notes_on_the_results": {"notes": ["The plasma frequency is 7.29 eV along a, 5.31 along c and 3.67 along b, with a root mean square of 5.62. On their own k-mesh, these sums have 0.44 states per eV and atom at the Fermi level.", "The resistivity times λ is 6.37 × 10⁻¹⁶ Ω m² along a, 11.1 along c and 20.7 along b, with a harmonic mean of 10.2.", "The remaining notes are on the crystal's structure and ground state.", "Learned potentials relaxed some other structures of this formula and put them higher, and DFT didn't calculate them, so one may still be lower."]}, "run_times": {"this_property": ["r²SCAN single point with band energies, 3 runs (4 atoms, 784 k-points): from 18 s (bands at 221 k-points) to 23 s (bands at 560 k-points) on 4 vCPUs (AMD EPYC), summing to 62 s.", "BoltzTraP2, band interpolation and Boltzmann transport, 2 runs (4 atoms, 5 bands): 11 s (221 irreducible k-points) and 12 s (560 irreducible k-points) on 4 vCPUs (AMD EPYC).", "Together these used 5.7 vCPU-minutes."]}}